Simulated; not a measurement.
{"guest": "Ru", "face": "Al₃Ta(110)", "about": "Ru in place of Ta, from the face inwards. That bears on whether it gathers at the face of a growing film of Al3Ta, or is buried in it. The face was cut from the crystal with a = 3.85, c = 8.55 Å, with Al outermost.", "method": "Plane-wave PAW DFT in VASP 6.6.1, with its usual datasets at 450 eV. rev-vdW-DF2 made the structures, from the proposals of the learned potential PET-MAD. RPBE, BEEF-vdW and r²SCAN+rVV10 are single points on those, with all lengths scaled to each one's own lattice. The face is an ideal one, in a small cell with no other defect, and energies are electronic unless they say otherwise. The slab is Al42Ta12, 10.8 Å thick with its lowest 18 atoms held, in a cell of 0.70 nm² by 24.4 Å. Its k-mesh is 3×3 for structures and 4×4 shifted for energies, which are extrapolated from a Gaussian smearing of 0.2 eV, and have a dipole correction. The slab's runs have no spin, and each state was tested for a magnet from one start in rev-vdW-DF2. Against rev-vdW-DF2's, lengths are +0.9% in RPBE, +0.2% in BEEF-vdW, -0.5% in r²SCAN+rVV10. The guest is counted from solid Ru, and the atom that it replaces from solid Ta, which needn't be in equilibrium with this compound.", "search": "One Ta atom was replaced in each of 2 of its planes. At each site, PET-MAD relaxed 32 starts up to 1.5 Å off the site, and DFT the lowest one or two that stayed within 2.4 Å of it and left the other atoms on theirs. Any structure in which whole planes of the film had slid was set aside, even if lower, since these values are for the unfaulted film. The guest may be lower between the atoms, on top of the face, or where a neighbour has filled the site, none of which is sought here, and nor is any barrier.", "known_errors": ["Our check against measurements, mostly quoted ones, had only lone atoms in pure metals, with no halogen and only two on a lattice site. It added the interstitials' zero-point energies. For the deepest H's energy against the enthalpy of solution in the bulk, in 14 cases (H), rev-vdW-DF2 was off by a mean 0.11 eV (24% of their mean size), and by 21% in the changes between them, which met our mark. The first figure is 42% in RPBE, 52% in BEEF-vdW and 23% in r²SCAN+rVV10. For the face's state against the deepest, beside the enthalpy of segregation, in 15 cases (C, S, Si and H), rev-vdW-DF2 was off by a mean 0.29 eV (23% of their mean size), and by 56% in the changes between them, which missed our mark. The first figure is 25% in RPBE, 25% in BEEF-vdW and 30% in r²SCAN+rVV10. Those on a lattice site were off by 0.70 eV (50%) and 0.75 eV (79%), against measurements that we had marked beforehand as weak.", "In random samples, the differences between a case's states and tops moved by a mean 0.01 eV (1% of their mean size) and at most 0.10 eV, in 174 cases, with two more k-points each way in rev-vdW-DF2. Lone atoms' formation energies then moved by a mean 0.01 eV (1% of their mean size) and at most 0.14 eV, in 171 cases. The Bader charges' grid wasn't tested.", "Our DFT code, a second code with its own datasets, differed on the energies between states and tops by a mean 0.02 eV (1% of their mean size) and at most 0.14 eV, in 122 cases, and in r²SCAN+rVV10 by a mean 0.02 eV (1% of their mean size) and at most 0.15 eV, in 122 cases. It didn't repeat the formation energies.", "On lattice sites, a larger slab moved those differences in rev-vdW-DF2 by a mean 0.11 eV (13% of their mean size) and at most 0.53 eV, in 18 cases, and the formation energies by a mean 0.09 eV (5% of their mean size) and at most 0.59 eV, in 20 cases.", "Between the atoms, a larger slab moved those differences in rev-vdW-DF2 by a mean 0.08 eV (4% of their mean size) and at most 0.37 eV, in 9 cases, and the formation energies by a mean 0.05 eV (4% of their mean size) and at most 0.20 eV, in 9 cases.", "With three times the starts, on the same potential, 1 of 119 states and 1 of 15 tops were new or over 0.05 eV lower."], "sites": [{"site_under_the_outermost_atoms_Å": 1.3, "the_guest_lies": "in the site", "formation_energy_eV": {"rev-vdW-DF2": 0.09, "RPBE": 0.1, "BEEF-vdW": 0.01, "r²SCAN+rVV10": 0.15, "range": "0.14 eV, of values near zero", "signs": "too near zero to tell"}, "energy_over_that_at_4.0_Å_eV": {"rev-vdW-DF2": 0.07, "RPBE": 0.14, "BEEF-vdW": 0.08, "r²SCAN+rVV10": 0.05, "range": "0.09 eV, of values near zero", "signs": "agree"}, "in_rev-vdW-DF2": {"move_off_the_site_Å": 0.22, "height_over_the_clean_face's_outermost_atoms_Å": -1.48, "nearest_neighbours_Å": {"Al": [2.48, 2.69, 2.69, 2.78, 2.78, 2.78, 2.78, 2.96, 2.96, 2.96, 2.96]}, "bader_charge_e": -2.26, "largest_move_of_a_film_atom_Å": 0.08, "it_and_its_neighbours_Å": "Ru 0.00 0.00 -1.48; Al 0.00 0.00 -3.95; Al 0.00 2.66 -1.08; Al 0.00 -2.67 -1.08; Al 2.13 -1.36 -2.63; Al 2.13 1.36 -2.63; Al -2.13 -1.36 -2.63; Al -2.13 1.36 -2.63; Al 2.15 1.32 0.06; Al -2.15 1.32 0.06; Al 2.15 -1.32 0.07; Al -2.15 -1.32 0.06"}}, {"site_under_the_outermost_atoms_Å": 4.0, "the_guest_lies": "in the site", "formation_energy_eV": {"rev-vdW-DF2": 0.02, "RPBE": -0.03, "BEEF-vdW": -0.07, "r²SCAN+rVV10": 0.1, "range": "0.17 eV, of values near zero", "signs": "differ"}, "in_rev-vdW-DF2": {"move_off_the_site_Å": 0.15, "height_over_the_clean_face's_outermost_atoms_Å": -4.13, "nearest_neighbours_Å": {"Al": [2.55, 2.66, 2.66, 2.81, 2.81, 2.81, 2.81, 2.91, 2.91, 2.91, 2.91, 3.02]}, "bader_charge_e": -2.25, "largest_move_of_a_film_atom_Å": 0.07, "it_and_its_neighbours_Å": "Ru 0.00 0.00 -4.13; Al 0.00 0.00 -6.68; Al 0.00 2.65 -3.94; Al 0.00 -2.65 -3.94; Al 2.13 1.36 -5.36; Al 2.13 -1.36 -5.36; Al -2.13 -1.36 -5.36; Al -2.13 1.36 -5.36; Al 2.11 -1.36 -2.65; Al -2.11 1.35 -2.65; Al 2.11 1.35 -2.65; Al -2.11 -1.36 -2.65; Al 0.00 0.00 -1.10"}}], "run_times": ["a search with the learned potential PET-MAD, 3 runs (54 atoms): 43 to 62 s each on 16 vCPUs (AMD EPYC).", "rev-vdW-DF2 single point on a slab in our DFT code, 3 runs (54 atoms): 28 to 75 s each on 16 vCPUs (Intel Xeon).", "r²SCAN+rVV10 single point on a slab in our DFT code, 3 runs (54 atoms): 100 to 143 s each on 16 vCPUs (Intel Xeon)."]}